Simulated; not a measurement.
{"formula": "Zn3BeTe4", "space_group": "I-42m", "property": "Pockels effect", "method": {"name": "r²SCAN perturbation theory for χ⁽²⁾, the Raman tensors and the Born charges, and r²SCAN+rVV10 finite displacements for the vibrations at Γ, in a clamped cell at 0 K and at low optical frequency", "program": "The DFT code, with our own scripts for combining those by Veithen, Gonze and Ghosez's formula", "known_error": "In our tests on ten bulk crystals with gaps over 1.5 eV in r²SCAN, a main entry was typically 16% from the measured one and 0.6 to 1.3 times it, but three or four times off against films of AlN and GaN, and other entries were rougher."}, "notes": ["r is in Voigt's notation, with x, y and z along a, b and c. Symmetry gives the entries that aren't listed, and all change sign in the inverted crystal.", "Each largest value is over all polarisations of the light and directions of the field. The field's sense, which isn't given, is the one that makes r positive, and its parts' signs follow that.", "A field E changes the refractive index n by −n³rE/2.", "The values leave out spin–orbit coupling.", "The remaining notes are on the crystal's structure and ground state.", "The gap in r²SCAN+rVV10 is typically 20 to 30% too narrow, by our tests.", "With spin–orbit coupling a gap in r²SCAN+rVV10 is usually too narrow, so it needn't be nearer the real one than the gap without."], "values": {"largest_r_pm_per_V": 2.94, "largest_n3r_pm_per_V": 61.9, "largest_n3r_over_the_permittivity_along_the_field_pm_per_V": 6.27, "of_the_largest_r": {"light_polarised": "at θ = 55° from z and φ = 45° from x", "field": "at θ = 55° from z and φ = 45° from x", "electrons_part_pm_per_V": 2.89, "ions_part_pm_per_V": 0.06, "clamped_permittivity_along_the_field": 9.87, "vibrations_that_give_most": [{"frequency_cm-1": 421, "part_pm_per_V": -0.16, "kinetic_energy": "96% on Be"}, {"frequency_cm-1": 89, "part_pm_per_V": 0.15, "kinetic_energy": "67% on Te and 31% on Zn"}, {"frequency_cm-1": 89, "part_pm_per_V": 0.13, "kinetic_energy": "59% on Te and 38% on Zn"}]}, "r_pm_per_V": {"r63": 2.56, "r41": 2.55}, "electrons_parts_pm_per_V": {"r63": 2.48, "r41": 2.51}, "ions_parts_pm_per_V": {"r63": 0.08, "r41": 0.04}, "refractive_indices_for_light_polarised": {"across c": 2.764, "along c": 2.749}}, "structure": {"cell": {"a": 5.972, "c": 11.918}, "sites": [["Zn", "2a", 0, 0, 0], ["Zn", "4d", 0, 0.5, 0.25], ["Be", "2b", 0, 0, 0.5], ["Te", "8i", 0.2368, 0.2368, 0.3802]], "relaxed_in": "r²SCAN+rVV10", "starting_structure": "a calculated one from the Alexandria database"}, "ground_state": {"method": "r²SCAN+rVV10", "program": "dft", "energy_above_hull_meV_per_atom": 6, "magnetic_order": "none"}, "notes_on_the_results": {"notes": ["The electrons' response keeps r²SCAN's own gap, which is about 2.3 eV on its k-mesh, though a mesh can miss the band edges. The cell is clamped, as above its acoustic resonances, so the part that a piezoelectric strain adds is left out.", "The product n³r is largest for about the same light and field as r.", "The ratio of n³r to the clamped permittivity along the field is largest for about the same light and field as r."]}, "run_times": {"this_property": ["r²SCAN DFPT Raman tensors and χ⁽²⁾ with their ground state (8 atoms, 4×4×4 k-mesh, 6×6×6 k-mesh for the density and further k-points of its own for the field's response): 6.2 min on 16 vCPUs (Intel Xeon).", "r²SCAN+rVV10 finite-difference Γ-point phonons with their ground state (8 atoms, 75 k-points): 34 s on 16 vCPUs (AMD EPYC).", "r²SCAN DFPT permittivity and Born charges with their ground state (8 atoms, 75 k-points, 7×7×7 k-mesh for the density and further k-points of its own for the field's response): 2.1 min on 4 vCPUs (AMD EPYC).", "Together these used 1.9 vCPU-hours."]}}